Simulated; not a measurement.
{"formula": "YCo3C", "space_group": "Pm-3m", "property": "plasma frequency and Fermi velocity", "method": {"name": "r²SCAN", "program": "The DFT code and BoltzTraP2 26.3.1", "known_error": "In our tests on 28 metals, its plasma frequencies missed the measured ones by 13% in the median and were mostly too high, most of all in the magnets Fe and FeSn, at 1.7 and 2.6 times the measured."}, "notes": ["BoltzTraP2 interpolated the bands from 140 irreducible k-points. The sums over the Fermi surface are at 300 K, without spin–orbit coupling. The plasma frequency is Drude's, unscreened. All electrons are taken to have one mean free path λ, which isn't calculated. Correlations that make electrons heavier are left out.", "These are the figures of the magnetic order that is given, and can change much with that order.", "The remaining notes are on the crystal's structure and ground state.", "r²SCAN puts the magnetic metals Cr, Fe and Co too low in energy beside many of their compounds, so one that has been made can seem unstable, most of all where that element is among its competing phases.", "r²SCAN can give a metal moments that are too large, or that the real one lacks, and can choose the wrong order."], "values": {"plasma_frequency_eV": 2.9, "rms_fermi_velocity_1e5_m_per_s": 3.24, "resistivity_times_mean_free_path_1e-16_ohm_m2": 21.4, "spin_polarisation_of_current_percent": 21}, "structure": {"cell": {"a": 3.953}, "sites": [["Y", "1a", 0, 0, 0], ["Co", "3c", 0, 0.5, 0.5], ["C", "1b", 0.5, 0.5, 0.5]], "relaxed_in": "r²SCAN", "starting_structure": "a calculated one from the Alexandria database"}, "ground_state": {"method": "r²SCAN", "program": "dft", "energy_above_hull_meV_per_atom": 192, "magnetic_order": "ferromagnetic"}, "notes_on_the_results": {"notes": ["The mean plasma frequency is 2.26 eV for the majority spin and 1.81 eV for the minority spin, which add in squares. In these sums the two spins have 0.23 and 0.15 states per eV and atom, with root-mean-square velocities of 3.26 and 3.21 × 10⁵ m/s. With one relaxation time, the current's spin polarisation is 21%, in favour of the majority spin."]}, "run_times": {"this_property": ["r²SCAN single point with band energies, 2 runs (5 atoms, 1,458 k-points, spin-polarised): 22 s (bands at 60 k-points) and 28 s (bands at 140 k-points) on 4 vCPUs (Intel Xeon).", "r²SCAN single point with band energies (5 atoms, 1,458 k-points, bands at 320 k-points, spin-polarised): 11 s on 16 vCPUs (AMD EPYC).", "BoltzTraP2, band interpolation and Boltzmann transport, 2 runs (5 atoms, 9 bands): 8 s (60 irreducible k-points) and 8 s (140 irreducible k-points) on 4 vCPUs (AMD EPYC).", "Together these used 7.3 vCPU-minutes."]}}